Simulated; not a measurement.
{"formula": "KLaSiO4", "space_group": "Pnma", "property": "spin–orbit splittings at the band edges", "method": {"name": "r²SCAN with spin–orbit coupling", "program": "dft", "known_error": "In our tests on 11 semiconductors with no atom heavier than tellurium, r²SCAN's split-off energies were typically 5% under the measured ones (in Carrier and Wei, arXiv:cond-mat/0403409), while its gaps are usually too narrow, and its spin splittings have had only one test against measurement (Sakano et al., arXiv:1205.3005)."}, "notes": ["The bands, and so the gap, were made self-consistent with spin–orbit coupling, with no atom moved.", "The crystal has an inversion, which with time reversal keeps every level twofold, so no band's spins are split.", "Coordinates of k are in the reciprocal axes of the conventional cell.", "The remaining notes are on the crystal's structure and ground state.", "The gap in r²SCAN is typically 20 to 30% too narrow, by our tests."], "structure": {"cell": {"a": 7.302, "b": 5.555, "c": 9.584}, "sites": [["K", "4c", 0.151, 0.25, 0.0826], ["La", "4c", -0.0001, 0.25, 0.6929], ["Si", "4c", 0.2291, 0.25, 0.416], ["O", "4c", 0.0066, 0.25, 0.4301], ["O", "4c", 0.3123, 0.25, 0.575], ["O", "8d", 0.2086, 0.5078, 0.8324]], "relaxed_in": "r²SCAN", "starting_structure": "a guess, made by putting other elements into another crystal's structure, and relaxing or resizing it with learned potentials"}, "values": {"r²SCAN_gap_without_the_coupling_eV": 5.15, "r²SCAN_gap_with_the_coupling_eV": 5.14, "valence_top_at": "near k = (0.17, 0, 0)", "conduction_bottom_at": "Γ", "valence_spin_splitting_meV": 0, "valence_spin_splitting_coefficient_α_eV_Å": 0, "conduction_spin_splitting_meV": 0, "conduction_spin_splitting_coefficient_α_eV_Å": 0}, "ground_state": {"method": "r²SCAN", "program": "dft", "energy_above_hull_meV_per_atom": 0, "magnetic_order": "none"}, "notes_on_the_results": {"notes": ["Without the coupling, neither edge is a threefold level that lies clear of the other bands, so no split-off energy is given."]}, "run_times": {"this_property": ["r²SCAN+SOC single point with band energies (28 atoms, 24 k-points, with a search for the band edges over many further k-points): 29 s on 16 vCPUs (Intel Xeon)."]}}